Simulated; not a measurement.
{"film": "amorphous InGaZnO₄", "defect": "one added H", "method": "Plane-wave PAW DFT in VASP 6.6.1, with the potentials In_d, Ga_d_GW, Zn, O and H, at 450 eV, in a periodic amorphous cell of about 72 metal atoms, made self-consistent at the one k-point (¼, ¼, ¼). Each run begins with a rough one in PBEsol, which in a charged cell gives a BRMIX warning, as it starts from neutral atoms. Every run is a single point at a structure that r²SCAN relaxed in our DFT code, in a cell that a learned potential had quenched. A defect's structure is a minimum from a search about one site. It needn't be the lowest there, nor its charge the stable one. The cell has one defect for about 100 O, and a uniform background cancels any charge. Its O are matched to the perfect film's by the least movement, which also names any vacant site, and a distance from the defect is from the nearest of that site and its H. r²SCAN and LAK are meta-GGAs, and HSE06 is a screened hybrid. A quadrupole coupling, as NMR sees it, is C_Q = eQV_zz/h, where V_zz is the largest principal value in size of the electric field gradient at the nucleus, with the atoms at rest and no spin. η is that tensor's asymmetry, from 0 to 1, and near 1 the sign of C_Q means little. Q is 2.85783 for ²H, −25.58 for ¹⁷O, 772 for ¹¹⁵In, 107 for ⁷¹Ga and 122 for ⁶⁷Zn, in mb (Pyykkö, Mol. Phys. 116, 1328, 2018), the last good to 8%. The cores are frozen, so their polarisation is left out. The atoms described are any H, any hydroxyl's O, the nearest metal to any H on metal and, where electrons are trapped, the nearby metal or pair of metals whose spheres gain most s electrons in r²SCAN. Beside an H, those must also match the metals that hold the electrons in our DFT code. If that leaves no O or no metal, the most changed one is added, which is that within 4 Å whose 1s level the defect moves most, up or down. In, Ga and Zn count as bonded to O within 2.65, 2.35 and 2.5 Å, and to H within 2.45, 2.2 and 2.25, and H to O within 1.3.", "film's_making": "The film is modelled by 8 cubic, periodic and stoichiometric cells of 168 atoms, with no surface and no hydrogen of their own. A learned potential cooled each from a melt, at 10 K/ps from 1,900 to 700 K, at no pressure. r²SCAN relaxed the cells to zero pressure, though a cube keeps a shear stress of about 1 GPa, and aged them: it put a vacancy (neutral, and +2) or a proton at each O, or a hydride beside each metal atom, relaxed, undid that and relaxed again, and kept any form that was over 0.04 eV lower with no O–O or metal–metal bond. A wider search can still find lower ones. A sputtered or ALD film isn't made so, and its structure may differ.", "known_errors": "Against PySCF's r²SCAN with all electrons in 11 small molecules, the gradients at In, Ga and Zn were on average 10 to 12% too small with the usual potentials, and 2 to 4% with semicore ones, which free the next s and p shells. With either they were about 4% too small at O, and 3% too large at H. In four cells of amorphous InGaZnO₄, semicore potentials raised In's by 10%, Ga's by 9% and Zn's by 4%. No value here is corrected for that. In five defects' cells with the usual potentials, a cutoff of 600 eV or four k-points moved an element's in r²SCAN by under 1% on average. No larger cell was tried, and no second code has repeated a film.", "lab_check": "Against seven measured couplings of Zn, Ga and O in crystalline oxides and hydroxides, r²SCAN's median miss was 20%, which misses our bar of 15%, LAK's 20% and HSE06's 18%. r²SCAN's were 20 to 26% too small at three Ga, 43% at the one Zn, and up to 17% too large at three O. With semicore potentials, which we tried afterwards, its median miss was 18%. We found none at In or H, or in a film.", "series": "Quadrupole couplings: added H atoms in amorphous InGaZnO₄", "cell": {"name": "cell 5, site 96", "atoms_with_no_defect": "In24 Ga24 Zn24 O96", "side_Å": 12.84, "film's_density_g/cm³": 5.84}, "charge": "−1", "hydrogen_is": "H on metal", "atoms_within_4_Å_of_the_defect_or_described_below,_by_their_numbers_in_this_cell,_xyz_in_Å": "H 168: 0.00 0.00 0.00; Zn 51: 0.24 0.99 -1.47; In 14: -1.11 -0.95 1.32; O 96: -1.11 2.31 -0.59; O 107: -2.10 -1.65 -0.45; O 103: 0.71 -1.58 2.10; O 112: 1.33 1.41 2.00; O 129: 1.65 -0.01 -2.28; Ga 42: 2.07 -0.28 1.91; O 165: -2.31 0.72 1.58; O 105: -1.23 0.56 -2.73; Ga 27: -2.70 1.61 0.03; In 18: 0.55 3.01 0.84; O 93: 3.11 -0.61 0.46; Ga 45: -2.42 -0.64 -2.02; In 15: 1.57 -2.07 -2.20; O 145: 1.16 3.01 -1.16; O 73: -0.40 -2.67 -2.47; O 100: 2.01 -3.15 -0.49; Zn 55: 1.20 -3.44 1.25; O 75: -3.65 0.62 -1.23; In 2: 3.58 0.25 -1.54; Zn 59: -1.40 -3.57 -1.13", "about_this_form": ["This form came from a search for H on metal, which usually isn't the lowest at this charge: in r²SCAN a hydroxyl beside a metal–metal bond is often lower."], "nuclei": [{"nucleus": "²H of atom 168", "is": "an H on metal", "neighbours_(and_how_many_O_each_metal_has)": "Zn at 1.79 Å (4 O), In at 1.97 Å (4 O); nearest O at 2.63 and 2.71 Å", "C_Q_MHz": {"r²SCAN": 0.053, "LAK": 0.055, "HSE06": 0.056}, "η": {"r²SCAN": 0.12, "LAK": 0.12, "HSE06": 0.12}}, {"nucleus": "¹⁷O of atom 107", "is": "the most changed O within 4 Å", "neighbours_(and_how_many_O_each_metal_has)": "Ga at 1.89 Å (4 O), Zn at 1.96 Å (5 O), In at 2.14 Å (4 O), Zn at 2.16 Å (5 O)", "from_the_defect_Å": 2.71, "in_the_perfect_film": "Ga at 1.87 Å (4 O), Zn at 1.94 Å (5 O), Zn at 2.07 Å (4 O)", "moved_from_there_Å": 0.14, "in_the_perfect_film_in_r²SCAN": {"C_Q_MHz": -4.4, "η": 0.22}, "C_Q_MHz": {"r²SCAN": -3.84, "LAK": -3.7, "HSE06": -3.98}, "η": {"r²SCAN": 0.53, "LAK": 0.52, "HSE06": 0.53}}, {"nucleus": "⁶⁷Zn of atom 51", "is": "the nearest metal to an H on metal", "neighbours": "O at 1.91, 1.98, 2.08 and 2.24 Å; H at 1.79 Å; nearest metal In at 3.08 Å", "from_the_defect_Å": 1.79, "in_the_perfect_film": "O at 1.87, 1.99, 2.06, 2.08 and 2.26 Å; nearest metal Ga at 2.90 Å", "moved_from_there_Å": 0.63, "in_the_perfect_film_in_r²SCAN": {"C_Q_MHz": 28.0, "η": 0.34}, "C_Q_MHz": {"r²SCAN": -22.2, "LAK": -22.5, "HSE06": -22.9}, "η": {"r²SCAN": 0.79, "LAK": 0.76, "HSE06": 0.75}}], "other_atoms_within_4_Å": {"columns": "the atom (and its neighbours), its distance from the defect in Å, C_Q in MHz in the perfect film in r²SCAN, the same here in r²SCAN, LAK and HSE06, and η here in r²SCAN", "rows": ["In 14 (4 O and 1 H, was 5 O) 1.97 -254 -199 -195 -209 0.71", "O 96 (InGa2Zn) 2.63 -3.31 -3.09 -2.98 -3.20 0.91", "O 103 (InGaZn2) 2.72 -2.93 -2.44 -2.23 -2.59 0.93", "O 112 (In3Ga, was In2Ga) 2.78 4.25 -3.96 -3.73 -4.13 0.42", "O 129 (In2Zn) 2.82 4.87 -3.00 -2.88 -3.10 0.88", "Ga 42 (4 O) 2.83 17.3 -14.0 -14.0 -14.6 0.93", "O 165 (InGaZn) 2.89 4.67 4.20 3.96 4.37 0.79", "O 105 (Ga2Zn) 3.04 -5.67 5.80 5.41 6.01 0.89", "Ga 27 (4 O) 3.15 10.6 8.1 8.1 8.4 0.46", "In 18 (6 O) 3.17 -231 -260 -258 -275 0.83", "O 93 (InGa2) 3.21 5.58 5.41 5.07 5.60 0.62", "Ga 45 (4 O) 3.22 19.2 18.7 18.9 19.3 0.37", "In 15 (5 O) 3.40 189 199 195 210 0.47", "O 145 (In2Zn) 3.42 3.83 3.01 2.78 3.20 0.74", "O 73 (InZn2) 3.66 2.75 3.09 2.84 3.24 0.49", "O 100 (InGaZn) 3.77 3.11 -3.45 -3.18 -3.63 0.95", "Zn 55 (5 O) 3.85 22.4 23.0 23.6 23.3 0.82", "O 75 (Ga2Zn) 3.90 5.91 5.96 5.58 6.13 0.56", "In 2 (5 O) 3.91 -177 -179 -177 -187 0.73", "Zn 59 (5 O, was 4 O) 4.00 -16.1 -21.8 -22.1 -22.8 0.50"]}, "run_times": ["r²SCAN ground state, with core levels and field gradients, in VASP, 2 runs (168 to 169 atoms): 502 to 585 s each on 16 vCPUs (AMD EPYC, Intel Xeon).", "LAK ground state, with core levels and field gradients, in VASP (169 atoms): 1,011 s on 16 vCPUs (Intel Xeon).", "HSE06 ground state, with core levels and field gradients, in VASP (169 atoms): 2,894 s on 16 vCPUs (AMD EPYC)."]}